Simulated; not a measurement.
{"series": "Core levels of the products of the adsorption of SiMe3(OMe) on bare oxides", "what_changes": "the oxide", "about": "These values are gathered from the members' own records, and the series may have further members that aren't given here. A pair of members is compared in the methods that have both. The methods disagree on it if two put it in opposite orders, each by more than any stated margin, and it's otherwise too close to tell if one is within that margin. Signs are counted likewise. A percentage is null where the mean size is within the margin. Agreement between methods doesn't show that they're right.", "quantities": [{"quantity": "Si 2p3/2 binding energy from the clean face's vacuum level, in eV", "methods_and_checks": ["Plane-wave PAW DFT in VASP 6.6.1, as the difference of total energies with and without a core hole, corrected on a surface for the hole's periodic images. Each functional takes the same structure, which r²SCAN+rVV10 in our DFT code relaxed, mostly from a learned potential's proposal. Each element's binding energies are tied to one measured line, so the functionals' agreement on their size shows little, and it's their changes between members that test them. The runs have a frozen core, and on our test molecules r²SCAN's 2p shifts of Al, Si, P and S were on average 6 to 7% larger than all-electron PySCF's, by up to 0.6 eV, and some metals' were off by as large a share or more. A small shift whose initial- and final-state parts nearly cancel can be off by a larger one. A member with unlike atoms of an element gives the sort that its note names. Unless the quantity names an element, that atom can be of another element from one member to the next, as the one that binds comes first. Outside metals each face has its own zero, its vacuum level, so a change of binding energy between faces includes that of their potentials, and spectra wouldn't show it as it stands. Members can differ in their site and coverage, and their own records have the known errors."], "members": [{"member": "bare α-Al₂O₃(0001)", "note": "2p3/2 of Si in C3H9OSi, bonded to O and 2 C, and to O of the surface; its sort is unchecked against measurements", "r²SCAN": 107.23, "HSE06": 107.27, "PBEsol": 107.13}, {"member": "bare monoclinic ZrO₂(-111)", "note": "2p3/2 of Si in C3H9Si, bonded to 3 C, and to O of the surface; its sort is unchecked against measurements", "r²SCAN": 106.01, "HSE06": 106.07, "PBEsol": 105.95}], "agreement": {"margin": 0.1, "all methods": {"on_each_member's_sign": {"agree": 2, "disagree": 0}, "on_each_pair's_order": {"agree": 1, "disagree": 0}}, "HSE06 against r²SCAN": {"on_each_member's_sign": {"agree": 2, "disagree": 0}, "on_each_pair's_order": {"agree": 1, "disagree": 0}, "mean_difference": 0.05, "mean_absolute_difference_as_percent_of_the_mean_size": 0.0, "mean_absolute_difference_in_changes_between_members_as_percent_of_their_mean_size": 1.6}, "PBEsol against r²SCAN": {"on_each_member's_sign": {"agree": 2, "disagree": 0}, "on_each_pair's_order": {"agree": 1, "disagree": 0}, "mean_difference": -0.08, "mean_absolute_difference_as_percent_of_the_mean_size": 0.1, "mean_absolute_difference_in_changes_between_members_as_percent_of_their_mean_size": 3.3}}}, {"quantity": "shift from free SiMe3(OMe)'s Si bonded to O and 3 C, in eV", "methods_and_checks": ["Plane-wave PAW DFT in VASP 6.6.1, as the difference of total energies with and without a core hole, corrected on a surface for the hole's periodic images. Each functional takes the same structure, which r²SCAN+rVV10 in our DFT code relaxed, mostly from a learned potential's proposal. Each element's binding energies are tied to one measured line, so the functionals' agreement on their size shows little, and it's their changes between members that test them. The runs have a frozen core, and on our test molecules r²SCAN's 2p shifts of Al, Si, P and S were on average 6 to 7% larger than all-electron PySCF's, by up to 0.6 eV, and some metals' were off by as large a share or more. A small shift whose initial- and final-state parts nearly cancel can be off by a larger one. A member with unlike atoms of an element gives the sort that its note names. Unless the quantity names an element, that atom can be of another element from one member to the next, as the one that binds comes first. Outside metals each face has its own zero, its vacuum level, so a change of binding energy between faces includes that of their potentials, and spectra wouldn't show it as it stands. Members can differ in their site and coverage, and their own records have the known errors."], "members": [{"member": "bare α-Al₂O₃(0001)", "note": "2p3/2 of Si in C3H9OSi, bonded to O and 2 C, and to O of the surface; counted from free SiMe3(OMe)'s Si bonded to O and 3 C; its sort is unchecked against measurements", "r²SCAN": 0.92, "HSE06": 0.93, "PBEsol": 0.83}, {"member": "bare monoclinic ZrO₂(-111)", "note": "2p3/2 of Si in C3H9Si, bonded to 3 C, and to O of the surface; counted from free SiMe3(OMe)'s Si bonded to O and 3 C; its sort is unchecked against measurements", "r²SCAN": -0.3, "HSE06": -0.27, "PBEsol": -0.35}], "agreement": {"margin": 0.1, "all methods": {"on_each_member's_sign": {"agree": 2, "disagree": 0}, "on_each_pair's_order": {"agree": 1, "disagree": 0}}, "HSE06 against r²SCAN": {"on_each_member's_sign": {"agree": 2, "disagree": 0}, "on_each_pair's_order": {"agree": 1, "disagree": 0}, "mean_difference": 0.02, "mean_absolute_difference_as_percent_of_the_mean_size": 3.3, "mean_absolute_difference_in_changes_between_members_as_percent_of_their_mean_size": 1.6}, "PBEsol against r²SCAN": {"on_each_member's_sign": {"agree": 2, "disagree": 0}, "on_each_pair's_order": {"agree": 1, "disagree": 0}, "mean_difference": -0.07, "mean_absolute_difference_as_percent_of_the_mean_size": 11.5, "mean_absolute_difference_in_changes_between_members_as_percent_of_their_mean_size": 3.3}}}, {"quantity": "O 1s binding energy from the clean face's vacuum level, in eV", "methods_and_checks": ["Plane-wave PAW DFT in VASP 6.6.1, as the difference of total energies with and without a core hole, corrected on a surface for the hole's periodic images. Each functional takes the same structure, which r²SCAN+rVV10 in our DFT code relaxed, mostly from a learned potential's proposal. Each element's binding energies are tied to one measured line, so the functionals' agreement on their size shows little, and it's their changes between members that test them. The runs have a frozen core, and on our test molecules r²SCAN's 2p shifts of Al, Si, P and S were on average 6 to 7% larger than all-electron PySCF's, by up to 0.6 eV, and some metals' were off by as large a share or more. A small shift whose initial- and final-state parts nearly cancel can be off by a larger one. A member with unlike atoms of an element gives the sort that its note names. Unless the quantity names an element, that atom can be of another element from one member to the next, as the one that binds comes first. Outside metals each face has its own zero, its vacuum level, so a change of binding energy between faces includes that of their potentials, and spectra wouldn't show it as it stands. Members can differ in their site and coverage, and their own records have the known errors."], "members": [{"member": "bare α-Al₂O₃(0001)", "note": "1s of O in C3H9OSi, bonded to C and Si, and to Al of the surface; its sort is unchecked against measurements", "r²SCAN": 538.61, "HSE06": 538.57, "PBEsol": 538.66}, {"member": "bare monoclinic ZrO₂(-111)", "note": "1s of O in CH3O, bonded to C, and to 2 Zr of the surface; its sort is unchecked against measurements", "r²SCAN": 535.97, "HSE06": 535.96, "PBEsol": 536.13}], "agreement": {"margin": 0.1, "all methods": {"on_each_member's_sign": {"agree": 2, "disagree": 0}, "on_each_pair's_order": {"agree": 1, "disagree": 0}}, "HSE06 against r²SCAN": {"on_each_member's_sign": {"agree": 2, "disagree": 0}, "on_each_pair's_order": {"agree": 1, "disagree": 0}, "mean_difference": -0.025, "mean_absolute_difference_as_percent_of_the_mean_size": 0.0, "mean_absolute_difference_in_changes_between_members_as_percent_of_their_mean_size": 1.1}, "PBEsol against r²SCAN": {"on_each_member's_sign": {"agree": 2, "disagree": 0}, "on_each_pair's_order": {"agree": 1, "disagree": 0}, "mean_difference": 0.105, "mean_absolute_difference_as_percent_of_the_mean_size": 0.0, "mean_absolute_difference_in_changes_between_members_as_percent_of_their_mean_size": 4.2}}}, {"quantity": "shift from free SiMe3(OMe)'s O bonded to C and Si, in eV", "methods_and_checks": ["Plane-wave PAW DFT in VASP 6.6.1, as the difference of total energies with and without a core hole, corrected on a surface for the hole's periodic images. Each functional takes the same structure, which r²SCAN+rVV10 in our DFT code relaxed, mostly from a learned potential's proposal. Each element's binding energies are tied to one measured line, so the functionals' agreement on their size shows little, and it's their changes between members that test them. The runs have a frozen core, and on our test molecules r²SCAN's 2p shifts of Al, Si, P and S were on average 6 to 7% larger than all-electron PySCF's, by up to 0.6 eV, and some metals' were off by as large a share or more. A small shift whose initial- and final-state parts nearly cancel can be off by a larger one. A member with unlike atoms of an element gives the sort that its note names. Unless the quantity names an element, that atom can be of another element from one member to the next, as the one that binds comes first. Outside metals each face has its own zero, its vacuum level, so a change of binding energy between faces includes that of their potentials, and spectra wouldn't show it as it stands. Members can differ in their site and coverage, and their own records have the known errors."], "members": [{"member": "bare α-Al₂O₃(0001)", "note": "1s of O in C3H9OSi, bonded to C and Si, and to Al of the surface; counted from free SiMe3(OMe)'s O bonded to C and Si; its sort is unchecked against measurements", "r²SCAN": 1.03, "HSE06": 1.02, "PBEsol": 0.98}, {"member": "bare monoclinic ZrO₂(-111)", "note": "1s of O in CH3O, bonded to C, and to 2 Zr of the surface; counted from free SiMe3(OMe)'s O bonded to C and Si; its sort is unchecked against measurements", "r²SCAN": -1.61, "HSE06": -1.59, "PBEsol": -1.55}], "agreement": {"margin": 0.1, "all methods": {"on_each_member's_sign": {"agree": 2, "disagree": 0}, "on_each_pair's_order": {"agree": 1, "disagree": 0}}, "HSE06 against r²SCAN": {"on_each_member's_sign": {"agree": 2, "disagree": 0}, "on_each_pair's_order": {"agree": 1, "disagree": 0}, "mean_difference": 0.005, "mean_absolute_difference_as_percent_of_the_mean_size": 1.1, "mean_absolute_difference_in_changes_between_members_as_percent_of_their_mean_size": 1.1}, "PBEsol against r²SCAN": {"on_each_member's_sign": {"agree": 2, "disagree": 0}, "on_each_pair's_order": {"agree": 1, "disagree": 0}, "mean_difference": 0.005, "mean_absolute_difference_as_percent_of_the_mean_size": 4.2, "mean_absolute_difference_in_changes_between_members_as_percent_of_their_mean_size": 4.2}}}, {"quantity": "C 1s binding energy from the clean face's vacuum level, in eV", "methods_and_checks": ["Plane-wave PAW DFT in VASP 6.6.1, as the difference of total energies with and without a core hole, corrected on a surface for the hole's periodic images. Each functional takes the same structure, which r²SCAN+rVV10 in our DFT code relaxed, mostly from a learned potential's proposal. Each element's binding energies are tied to one measured line, so the functionals' agreement on their size shows little, and it's their changes between members that test them. The runs have a frozen core, and on our test molecules r²SCAN's 2p shifts of Al, Si, P and S were on average 6 to 7% larger than all-electron PySCF's, by up to 0.6 eV, and some metals' were off by as large a share or more. A small shift whose initial- and final-state parts nearly cancel can be off by a larger one. A member with unlike atoms of an element gives the sort that its note names. Unless the quantity names an element, that atom can be of another element from one member to the next, as the one that binds comes first. Outside metals each face has its own zero, its vacuum level, so a change of binding energy between faces includes that of their potentials, and spectra wouldn't show it as it stands. Members can differ in their site and coverage, and their own records have the known errors."], "members": [{"member": "bare α-Al₂O₃(0001)", "note": "1s of C in CH3, bonded to 3 H, and to Al of the surface; its sort is unchecked against measurements", "r²SCAN": 288.08, "HSE06": 288.11, "PBEsol": 288.21}, {"member": "bare monoclinic ZrO₂(-111)", "note": "1s of C in CH3O, bonded to 3 H and O; its sort is unchecked against measurements", "r²SCAN": 291.09, "HSE06": 291.11, "PBEsol": 291.02}]}, {"quantity": "shift from free SiMe3(OMe)'s C bonded to 3 H and Si, in eV", "methods_and_checks": ["Plane-wave PAW DFT in VASP 6.6.1, as the difference of total energies with and without a core hole, corrected on a surface for the hole's periodic images. Each functional takes the same structure, which r²SCAN+rVV10 in our DFT code relaxed, mostly from a learned potential's proposal. Each element's binding energies are tied to one measured line, so the functionals' agreement on their size shows little, and it's their changes between members that test them. The runs have a frozen core, and on our test molecules r²SCAN's 2p shifts of Al, Si, P and S were on average 6 to 7% larger than all-electron PySCF's, by up to 0.6 eV, and some metals' were off by as large a share or more. A small shift whose initial- and final-state parts nearly cancel can be off by a larger one. A member with unlike atoms of an element gives the sort that its note names. Unless the quantity names an element, that atom can be of another element from one member to the next, as the one that binds comes first. Outside metals each face has its own zero, its vacuum level, so a change of binding energy between faces includes that of their potentials, and spectra wouldn't show it as it stands. Members can differ in their site and coverage, and their own records have the known errors."], "members": [{"member": "bare α-Al₂O₃(0001)", "note": "1s of C in CH3, bonded to 3 H, and to Al of the surface; counted from free SiMe3(OMe)'s C bonded to 3 H and Si; its sort is unchecked against measurements", "r²SCAN": -1.73, "HSE06": -1.72, "PBEsol": -1.65}, {"member": "bare monoclinic ZrO₂(-111)", "note": "1s of C in C3H9Si, bonded to 3 H and Si; counted from free SiMe3(OMe)'s C bonded to 3 H and Si; its sort is unchecked against measurements", "r²SCAN": -0.25, "HSE06": -0.22, "PBEsol": -0.31}], "agreement": {"margin": 0.1, "all methods": {"on_each_member's_sign": {"agree": 2, "disagree": 0}, "on_each_pair's_order": {"agree": 1, "disagree": 0}}, "HSE06 against r²SCAN": {"on_each_member's_sign": {"agree": 2, "disagree": 0}, "on_each_pair's_order": {"agree": 1, "disagree": 0}, "mean_difference": 0.02, "mean_absolute_difference_as_percent_of_the_mean_size": 2.0, "mean_absolute_difference_in_changes_between_members_as_percent_of_their_mean_size": 1.4}, "PBEsol against r²SCAN": {"on_each_member's_sign": {"agree": 2, "disagree": 0}, "on_each_pair's_order": {"agree": 1, "disagree": 0}, "mean_difference": 0.01, "mean_absolute_difference_as_percent_of_the_mean_size": 7.1, "mean_absolute_difference_in_changes_between_members_as_percent_of_their_mean_size": 9.5}}}, {"quantity": "shift from free SiMe3(OMe)'s C bonded to 3 H and O, in eV", "methods_and_checks": ["Plane-wave PAW DFT in VASP 6.6.1, as the difference of total energies with and without a core hole, corrected on a surface for the hole's periodic images. Each functional takes the same structure, which r²SCAN+rVV10 in our DFT code relaxed, mostly from a learned potential's proposal. Each element's binding energies are tied to one measured line, so the functionals' agreement on their size shows little, and it's their changes between members that test them. The runs have a frozen core, and on our test molecules r²SCAN's 2p shifts of Al, Si, P and S were on average 6 to 7% larger than all-electron PySCF's, by up to 0.6 eV, and some metals' were off by as large a share or more. A small shift whose initial- and final-state parts nearly cancel can be off by a larger one. A member with unlike atoms of an element gives the sort that its note names. Unless the quantity names an element, that atom can be of another element from one member to the next, as the one that binds comes first. Outside metals each face has its own zero, its vacuum level, so a change of binding energy between faces includes that of their potentials, and spectra wouldn't show it as it stands. Members can differ in their site and coverage, and their own records have the known errors."], "members": [{"member": "bare α-Al₂O₃(0001)", "note": "1s of C in C3H9OSi, bonded to 3 H and O; counted from free SiMe3(OMe)'s C bonded to 3 H and O; its sort is unchecked against measurements", "r²SCAN": 0.1, "HSE06": 0.13, "PBEsol": 0.06}, {"member": "bare monoclinic ZrO₂(-111)", "note": "1s of C in CH3O, bonded to 3 H and O; counted from free SiMe3(OMe)'s C bonded to 3 H and O; its sort is unchecked against measurements", "r²SCAN": -1.05, "HSE06": -1.03, "PBEsol": -1.05}], "agreement": {"margin": 0.1, "all methods": {"on_each_member's_sign": {"agree": 1, "disagree": 0, "too_close_to_tell": 1}, "on_each_pair's_order": {"agree": 1, "disagree": 0}}, "HSE06 against r²SCAN": {"on_each_member's_sign": {"agree": 1, "disagree": 0, "too_close_to_tell": 1}, "on_each_pair's_order": {"agree": 1, "disagree": 0}, "mean_difference": 0.025, "mean_absolute_difference_as_percent_of_the_mean_size": 4.3, "mean_absolute_difference_in_changes_between_members_as_percent_of_their_mean_size": 0.9}, "PBEsol against r²SCAN": {"on_each_member's_sign": {"agree": 1, "disagree": 0, "too_close_to_tell": 1}, "on_each_pair's_order": {"agree": 1, "disagree": 0}, "mean_difference": -0.02, "mean_absolute_difference_as_percent_of_the_mean_size": 3.5, "mean_absolute_difference_in_changes_between_members_as_percent_of_their_mean_size": 3.5}}}, {"quantity": "shift from the substrate's own line, of a surface atom that the species has changed, in eV", "methods_and_checks": ["Plane-wave PAW DFT in VASP 6.6.1, as the difference of total energies with and without a core hole, corrected on a surface for the hole's periodic images. Each functional takes the same structure, which r²SCAN+rVV10 in our DFT code relaxed, mostly from a learned potential's proposal. Each element's binding energies are tied to one measured line, so the functionals' agreement on their size shows little, and it's their changes between members that test them. The runs have a frozen core, and on our test molecules r²SCAN's 2p shifts of Al, Si, P and S were on average 6 to 7% larger than all-electron PySCF's, by up to 0.6 eV, and some metals' were off by as large a share or more. A small shift whose initial- and final-state parts nearly cancel can be off by a larger one. A member with unlike atoms of an element gives the sort that its note names. Unless the quantity names an element, that atom can be of another element from one member to the next, as the one that binds comes first. Outside metals each face has its own zero, its vacuum level, so a change of binding energy between faces includes that of their potentials, and spectra wouldn't show it as it stands. Members can differ in their site and coverage, and their own records have the known errors."], "members": [{"member": "bare α-Al₂O₃(0001)", "note": "1s of surface O bonded to 2 Al, and to Si of the species; its sort is unchecked against measurements", "r²SCAN": 1.35, "HSE06": 1.36, "PBEsol": 1.27}, {"member": "bare monoclinic ZrO₂(-111)", "note": "3d5/2 of surface Zr bonded to 6 O, and to O of the species; its sort is unchecked against measurements", "r²SCAN": 0.02, "HSE06": 0.02, "PBEsol": 0.01}], "agreement": {"margin": 0.1, "all methods": {"on_each_member's_sign": {"agree": 1, "disagree": 0, "too_close_to_tell": 1}, "on_each_pair's_order": {"agree": 1, "disagree": 0}}, "HSE06 against r²SCAN": {"on_each_member's_sign": {"agree": 1, "disagree": 0, "too_close_to_tell": 1}, "on_each_pair's_order": {"agree": 1, "disagree": 0}, "mean_difference": 0.005, "mean_absolute_difference_as_percent_of_the_mean_size": 0.7, "mean_absolute_difference_in_changes_between_members_as_percent_of_their_mean_size": 0.8}, "PBEsol against r²SCAN": {"on_each_member's_sign": {"agree": 1, "disagree": 0, "too_close_to_tell": 1}, "on_each_pair's_order": {"agree": 1, "disagree": 0}, "mean_difference": -0.045, "mean_absolute_difference_as_percent_of_the_mean_size": 6.6, "mean_absolute_difference_in_changes_between_members_as_percent_of_their_mean_size": 5.3}}}]}